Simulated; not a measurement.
{"formula": "Ba3ThSe7", "space_group": "Imm2", "property": "an insulator's quasiparticle gap, as photoemission measures it", "method": {"name": "G₀W₀, starting from the crystal as relaxed in r²SCAN+rVV10", "program": "dft", "settings": {"start": "PBE"}, "as_run": ["G₀W₀ from PBE, by the DFT code, on the structure that r²SCAN+rVV10 relaxed in the DFT code, with the screening's full dependence on frequency and without spin–orbit coupling or phonons."], "by_quantity": ["band gap, least direct gap: G₀W₀ from PBE"], "in_general": "One step of many-body perturbation theory corrects a starting functional's band edges for screened exchange and correlation. Excitons, phonons and spin–orbit coupling, which usually lower absorption edges, are left out. Started from r²SCAN it averaged 0.1 eV above 24 simple solids' measured gaps, and started from HSE06 0.3, scattering by 0.2. From r²SCAN, shallow filled d levels left gaps too narrow, by 1.4 eV in CuCl and 0.5 in ZnO, probably partly because our basis is incomplete. The DFT code calculates the quasiparticle levels. Our own scripts extrapolate them in plane waves and k-points, interpolate the corrections onto the crystal's denser bands, and for heavy atoms may estimate spin–orbit coupling from its effect in r²SCAN.", "caveats": ["One step of GW depends on its start. From PBE it usually leaves gaps too narrow, most with shallow filled d levels, or where it more than doubles PBE's gap."]}, "notes": ["G₀W₀ from PBE, by the DFT code, on the structure that r²SCAN+rVV10 relaxed in the DFT code, with the screening's full dependence on frequency and without spin–orbit coupling or phonons."], "caution": "Some of these results are doubtful; see the notes after them.", "structure": {"cell": {"a": 5.825, "b": 12.484, "c": 9.534}, "sites": [["Ba", "2a", 0, 0, 0], ["Ba", "4d", 0, 0.2605, 0.2917], ["Th", "2b", 0, 0.5, 0.9072], ["Se", "2a", 0, 0, 0.3493], ["Se", "4c", 0.2955, 0, 0.699], ["Se", "4d", 0, 0.2664, 0.9479], ["Se", "4d", 0, 0.4046, 0.6113]], "relaxed_in": "r²SCAN+rVV10", "starting_structure": "a calculated one from the Materials Project"}, "values": {"band_gap_by_G₀W₀_from_PBE_in_eV": 2.15, "least_direct_gap_by_G₀W₀_from_PBE_in_eV": 2.17, "excess_of_the_least_direct_gap_over_the_band_gap_by_G₀W₀_from_PBE_in_eV": 0.02}, "notes_on_the_results": {"notes": ["Band gap by G₀W₀: 2.15 eV, indirect, from a point near k = (0.54, 0.06, 0.04) to the zone-boundary point k = (0.5, 0.5, 0). At their nearest, the two edges' k-points lie 0.23 Å⁻¹ apart. The least direct gap is 2.17 eV, at a point near k = (0.5, 0, 0). Other k-points, in another valley or along a flat band, lie so near an edge in energy that whether the gap is direct is too close to tell. Taken at face value, the valence band is 0.05 eV lower at the zone-boundary point k = (0.5, 0, 0.5) than at a point near k = (0.54, 0.06, 0.04), and the conduction band is 0.01 eV higher at a point near k = (0.5, 0, 0) than at the zone-boundary point k = (0.5, 0.5, 0). Here k is in the reciprocal axes of the conventional cell.", "In PBE, G₀W₀'s two edge states lie 0.93 eV apart. With bare exact exchange in place of PBE's exchange and correlation they would lie 6.9 eV apart, so screening takes back 4.7 eV. The quasiparticles' weights Z are 0.76 at the top and 0.77 at the bottom.", "Convergence: 45 k-points, with the screening and the empty bands cut off at 100 eV, give an unconverged 2.00 eV. Extrapolating the mesh, from 24 and 45 points, changes that by +0.05 eV. Extrapolating the basis, by runs with harder PAW files and cutoffs of up to 260 eV on a coarser mesh, and by a remainder that is fitted to higher cutoffs in small cells, changes it by +0.11 eV. An edge lies between the mesh's points, where the correction is interpolated. The numerical error is about ±0.09 eV, mostly from the basis.", "Spin–orbit coupling narrows r²SCAN's gap by 0.04 eV."], "on_the_method": {"caveats": ["An edge lies between the mesh's points, where the correction is interpolated. The numerical error is about ±0.09 eV, mostly from the basis."], "uncertainty_of_the_calculation": {"band gap": "0.09 eV"}}}, "run_times": {"this_calculation": ["G₀W₀@PBE quasiparticle energies with their ground state, 2 runs (11 atoms): 5.2 min (4 k-points, 1,745 bands, 165 eV screening cutoff) and 8.0 min (24 k-points, 864 bands, 100 eV screening cutoff) on 16 vCPUs (AMD EPYC).", "G₀W₀@PBE quasiparticle energies with their ground state, 2 runs (11 atoms): 9.8 min (4 k-points, 3,377 bands, 260 eV screening cutoff) and 18 min (45 k-points, 864 bands, 100 eV screening cutoff) on 60 vCPUs (AMD EPYC).", "G₀W₀@PBE quasiparticle energies with their ground state, 2 runs (11 atoms, 4 k-points): 90 s (864 bands, 100 eV screening cutoff) and 2.5 min (924 bands, 105 eV screening cutoff) on 4 vCPUs (AMD EPYC).", "r²SCAN+rVV10 single point with band energies (11 atoms, 32 k-points, bands at 16 k-points): 11 s on 4 vCPUs (AMD EPYC).", "r²SCAN single point, 2 runs (11 atoms): 19 s (32 k-points) and 47 s (135 k-points) on 4 vCPUs (AMD EPYC).", "r²SCAN single point with band energies (11 atoms, 32 k-points, bands at 57 k-points): 13 s on 16 vCPUs (AMD EPYC).", "r²SCAN single point with band energies, 2 runs (11 atoms, 32 k-points): 7 s (bands at 1 k-point) and 32 s (bands at 28 k-points) on 4 vCPUs (AMD EPYC).", "r²SCAN+SOC single point with band energies (11 atoms, 32 k-points, with a search for the band edges over many further k-points): 38 s on 16 vCPUs (AMD EPYC).", "Together these used 32 vCPU-hours."]}}